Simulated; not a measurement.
{"formula": "MgNbPd6", "space_group": "P4/mmm", "property": "optical response and colour of a metal", "method": {"name": "r²SCAN", "program": "dft", "known_error": "In our tests on 21 metals, its reflectance near 633 nm missed the measured one by 4 percentage points in the median, but by 19 to 28 in copper, TiN and AuAl₂, and in an earlier test by 38 in VN."}, "notes": ["The spectrum is that of independent particles, without local fields or spin–orbit coupling. The free electrons' damping isn't calculated, but taken as 0.1 eV. The transitions between bands are smeared by 0.1 eV, and their lifetimes, which would smooth peaks and dips, are left out.", "A reflectance is a flat surface's at normal incidence, and the colour is that of its mirror reflection in daylight. They and ε are means over polarisations. The film is free-standing and has that mean ε, and the sunlight is AM1.5G. The sphere is far smaller than the wavelength, and a value for a range is a mean over photon energy.", "The lowest plasmon is taken as the first energy at which ε₁ rises through zero with an ε₂ under 2, or under 5 if that zero is sharp. The strongest peak of energy loss can lie far higher. Over 8 eV ε₁ often grazes zero, so the plasmon can be many eV wide, and another zero could have counted. Its energy hasn't been tested against measurement."], "values": {"unscreened_plasma_energy_of_free_electrons_eV": 3.46, "least_unscreened_plasma_energy_over_polarisations_eV": 2.36, "polarisation_of_plasmon_and_onset": "across c", "lowest_plasmon_eV": 8.94, "interband_onset_eV": null, "reflectance_percent": {"450 nm": 62, "550 nm": 63, "633 nm": 63, "650 nm": 63}, "permittivity_at_633_nm": {"ε1": 2.5, "ε2": 39}, "interband_ε2": {"0.5 eV": 14, "0.75 eV": 17, "1 eV": 38, "1.25 eV": 37, "1.5 eV": 41, "2 eV": 38, "3 eV": 20, "5 eV": 7.0}, "colour_CIELAB": {"L*": 83, "a*": -1, "b*": 1, "C*": 2}, "sunlight_absorbed_by_an_opaque_piece_percent": 39, "daylight_through_a_10_nm_film_percent": 12, "width_of_hyperbolic_range_eV": 0.07, "absorption_of_a_small_sphere_in_water_um2_per_um3": {"400 to 700 nm": 9.4, "700 to 1350 nm": 2.6}, "mean_interband_ε2_from_800_to_2500_nm": 30}, "structure": {"cell": {"a": 3.944, "c": 7.827}, "sites": [["Mg", "1a", 0, 0, 0], ["Nb", "1b", 0, 0, 0.5], ["Pd", "1c", 0.5, 0.5, 0], ["Pd", "1d", 0.5, 0.5, 0.5], ["Pd", "4i", 0, 0.5, 0.2564]], "relaxed_in": "r²SCAN", "starting_structure": "a calculated one from the Open Quantum Materials Database"}, "ground_state": {"method": "r²SCAN", "program": "dft", "energy_above_hull_meV_per_atom": 0, "magnetic_order": "none"}, "notes_on_the_results": {"notes": ["The free electrons' plasma energy is 3.46 eV (3.9 across c and 2.4 along c). The plasmon is given for light polarised across c, where the crystal conducts best. That polarisation's ε₁ first rises through zero at 0.61 eV, but with an ε₂ of 13 that is too damped to count as a plasmon. The lowest zero that is sharp, or has little loss, is the plasmon at 8.94 eV.", "Up to 8 eV, the mean ε₂ of the transitions between bands has a local peak of 42 at 1.8 eV. For light polarised across c, the ε₂ of the transitions between bands is already over 1 at 0.3 eV, the lowest energy that is looked at, so no onset is given. A clear window, in which it stays under 1 just above the plasmon, is looked for only where the plasmon lies under 5 eV.", "The absorption of a small sphere of it in water has no strong, clear peak between 0.5 and 5 eV, but rises to 76 μm² per μm³ by 5 eV. The sphere's plasmon needs ε₁ near −3.5 and a small ε₂.", "From 0.43 eV to 0.50 eV the crystal is hyperbolic: ε₁ is negative for one polarisation and positive for another, and in both larger in size than ε₂. The loss matters least at 0.48 eV, where ε is −27 + 23i across c and 33 + 28i along c. Its lower end is set by the positive ε₁, and just beyond it ε is 28 + 28i along c. Its upper end is set by the negative ε₁, and just beyond it ε is −19 + 19i across c."]}, "run_times": {"this_property": ["r²SCAN single point with independent-particle optics (8 atoms, 486 k-points, 73 empty bands, k·p interpolation between the k-points): 35 min on 4 vCPUs (AMD EPYC)."]}}